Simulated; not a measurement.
{"formula": "Sb2O3", "space_group": "Pccn", "property": "point defect", "of": {"defect": "O vacancy", "site": ["O", "4c", 0.25, 0.25, 0.0247]}, "method": {"name": "r²SCAN supercell at one k-point, searched from several starting structures in PBEsol, corrected for its size, and set against HSE06's band edges", "program": "VASP 6.6.1, with our DFT code for the band edges and the permittivity, and pydefect 0.10.1 for the correction", "known_error": "Seven anion vacancies' levels were 0.6 eV from measured ones on average; formation energies were 0.5 eV off for Schottky and Frenkel pairs, nearly all in halides, and a like calculation of neutral oxygen vacancies was 0.8 eV off."}, "notes": ["The remaining notes are on the crystal's structure and ground state.", "The gap in r²SCAN is typically 20 to 30% too narrow, by our tests."], "caution": "Some of these results are doubtful; see the notes after them.", "values": {"host_band_gap_eV": 3.19, "stable_charges": [2, 0], "further_charges_may_be_stable": true, "transition_levels": [{"charges": "+2/0", "above_valence_band_eV": 2.03, "below_conduction_band_eV": 1.16}], "formation_energy_with_fermi_level_at_valence_band_top_eV": {"+2": -2.84, "0": 1.22}, "formation_energy_with_fermi_level_in_mid_gap_eV": 0.35, "growth_for_these_energies": {"favours_the_defect": "most", "chemical_potentials_from_elements_at_0_K_eV": {"O": -2.34}, "in_equilibrium_with": ["elemental Sb"]}, "opposite_growth": {"chemical_potentials_from_elements_at_0_K_eV": {"O": -1.98}, "in_equilibrium_with": ["solid SbO₂ from the Materials Project"], "adds_to_formation_energy_eV": 0.36}}, "structure": {"cell": {"a": 5.029, "b": 12.519, "c": 5.438}, "sites": [["Sb", "8e", 0.0465, 0.1274, 0.1786], ["O", "4c", 0.25, 0.25, 0.0247], ["O", "8e", 0.152, 0.0592, 0.8567]], "relaxed_in": "r²SCAN", "starting_structure": "a measured one from the Crystallography Open Database"}, "ground_state": {"method": "r²SCAN", "program": "our DFT code", "energy_above_hull_meV_per_atom": 0, "magnetic_order": "none"}, "notes_on_the_results": {"notes": ["Charges from +2 to 0 were calculated, in a supercell of 80 atoms whose images lie 10.9 Å apart. There, at one mean-value k-point, away from Γ, VASP relaxed eight defect structures with PBEsol, and then, with r²SCAN, the best at each charge that the defect held. A relaxation stops, often at its first step in the second functional, once it is predicted to gain under 4 meV more in the first or 8 meV in the second, and that gain is counted. One that runs out of steps may have up to 50 meV left. The size correction (after Kumagai and Oba) uses a static permittivity taken as 13 to over 200 by axis. In our DFT code's perturbation theory with r²SCAN a polar vibration is too near zero in frequency to fix the permittivity, and that vibration is taken as real and very soft. Of two sites it is on the one that is lowest at a charge of +2, by 0.03 eV in PBEsol. Its other charges were started only there, and on another site its levels may differ.", "Aligned by the mean electrostatic potential, HSE06's valence-band top lies 0.38 eV below r²SCAN's, and its conduction-band bottom 0.20 eV above r²SCAN's, whose gap is 2.61 eV with the supercell's settings. These values leave out spin–orbit coupling, which hardly changes the ground state's gap. Unless it is said below, a deep level stays put while those edges move, so its depth changes by that edge's shift.", "The level (+2/0) takes more than one electron at once (negative U), and there the charge +1 lies 0.25 eV higher with its electron self-trapped (and its self-interaction taken out).", "At a charge of +2, its 2 nearest Sb (at first 2.03 Å away) move about 0.5 Å outwards. At a charge of 0, its 2 nearest Sb (at first 2.03 Å away) move about 0.3 Å inwards.", "The following capture's numbers are only for information, and aren't settled, since one of its two states is never stable. At a charge of +1 the defect can capture a hole from the valence-band top, which frees 2.28 eV. The atoms then move, by 8.9 amu^½ Å in mass-weighted distance, and give 1.69 eV to phonons, so the emission peaks at 0.59 eV. Of that relaxation, 0.39 eV is the correction for the cell's size, mostly for the ions' polarisation beyond it. The motion and its forces are only those within the cell. By the forces that set off that motion, the phonons' mean energy is 31 meV, and so the Huang–Rhys factor is 55. That makes the band 0.54 eV wide at half its height in the cold, and 0.73 eV at 300 K. The two states' parabolas cross 0.05 eV up, which is the classical barrier to capture without light. Any error in HSE06's gap passes into these energies. This capture is at the level (+2/+1), 2.28 eV above the valence-band top and 0.91 eV below the conduction-band bottom. That isn't among the levels above, since the state at a charge of +1 misses being stable by 0.25 eV where it comes nearest. In that state the electron traps itself. 50% of its orbital is on one Sb, with 23% in all on three O nearby. The Sb's 3 bonds to O, of 1.95 to 2.05 Å, lengthen by between 0.03 and 0.60 Å. The Sb moves 0.62 Å relative to those neighbours. Another bond of 2.25 Å, between one O and one Sb, lengthens by 0.40 Å.", "No run was made at a negative charge, since the search stops where PBEsol shows no level of the defect's own for more electrons, so such a state isn't ruled out.", "With the Fermi level at the valence-band top, the formation energy is −0.56 eV at a charge of +1. By these runs that charge is never stable.", "O₂ is taken as no richer than at 1000 K and 1 bar, and all else is at 0 K. With the Fermi level less than 1.42 eV above the valence-band top its energy is below zero, so it would form until it had pushed the Fermi level back.", "HSE06 often makes so wide a gap too narrow, by a few tenths of an eV or, in the widest, by over 2 eV, so levels may lie further from one edge or both than is given, and one just inside the true gap may be missed. The edges' error also passes into the formation energies of charged states, and of those with a shallow or localised carrier.", "Another form of this crystal is 2 meV per atom lower, so this one may be unstable to a distortion that this supercell can't hold."]}, "run_times": {"this_property": ["Our DFT code, r²SCAN single point, 2 runs (20 atoms): 15 s (36 k-points) and 28 s (120 k-points) on 4 vCPUs (AMD EPYC).", "Our DFT code, HSE06 single point (20 atoms, 36 k-points): 77 s on 16 vCPUs (AMD EPYC).", "Our DFT code, r²SCAN single point with band energies (20 atoms, 64 k-points, bands at 4 k-points): 23 s on 4 vCPUs (AMD EPYC).", "Our DFT code, r²SCAN DFPT Γ-point phonons, permittivity and Born charges with their ground state (20 atoms, 48 k-points, further k-points of its own for the field's response): 67 s on 16 vCPUs (AMD EPYC).", "Our DFT code, r²SCAN DFPT Γ-point phonons with their ground state (20 atoms, 160 k-points): 1.9 min on 16 vCPUs (AMD EPYC).", "pydefect, finite-size charge corrections, 12 runs: 3 to 9 s each on 4 vCPUs (AMD EPYC), summing to 60 s.", "Its runs, timed or not, include those on the perfect crystal, and any on an element, but not those behind its hull of competing phases."]}}